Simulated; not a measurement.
{"material": "Cmcm BaPd(010) on Pm-3n V₃Ge(110)", "family": "joints between two conductors", "design": {"substrate": "V3Ge", "film": "BaPd", "fit": 1}, "method": "One abrupt interface between two stoichiometric slabs in vacuum, at 0 K, with the film strained to the substrate. Indices are on the axes of each space group's standard setting. Each crystal was relaxed beforehand in r²SCAN+rVV10 in VASP. The learned potential PET-MAD ranked its faces and endings, and with D3 chose the arrangement, and but for magnetic metals and some other magnets set the film's thinning and inner displacements and each slab's far face, which DFT holds as they are. r²SCAN+rVV10 in our DFT code (PAW, 480 eV, dipole correction) relaxed up to 6 Å on each side of the interface, and the same atoms of each slab alone, for up to three pairs of endings. The values are those of the pair with the highest work of separation less the cost of its two cuts, which is the potential's less what the bare slabs gain in DFT.", "check_against_measurements": {"summary": "The works were compared with published values for 30 pairs. The 6 pairs of solid elements, whose values rest on estimated surface energies, were 0.27 J/m² off (root mean square), but the 24 of a metal on a carbide, nitride or boride, mostly measured as liquid drops and then raised by 28% (the median by which the solid metals' calculated surface energies exceed their liquids' measured surface tensions), were 1.3 J/m² too high on average, and their differences hardly beat predicting none (1.15 against 1.26 J/m²). The work functions of 41 faces, nearly all of elements, were 0.31 eV off, and 0.11 eV too low on average. Works between other compounds, and the distance, are unchecked. About a fifth of the library was added after this comparison: most of its magnets, ordered alloys and semimetals, every crystal of over 24 atoms, and those with Pr, Nd or a noble gas.", "properties": {"work of separation": {"bar": "missed, with an error in a change of 1.18 J/m², against a bar of 0.45 and 1.44 for predicting no change", "least_change_taken_as_resolved": "1.45 J/m²"}, "contact potential": {"bar": "missed, with an error in a change of 0.41 eV, against a bar of 0.30 and 0.82 for predicting no change", "least_change_taken_as_resolved": "0.45 eV"}}}, "warnings": ["V₃Ge is taken to have no magnetic order, and so has no spin here, whether or not r²SCAN would give it a moment.", "Nothing tests how far the two crystals would react in time, or whether this interface could be grown. Other faces, endings or oxygen contents can give very different values."], "caution": "Some of these results are doubtful; see the notes after them.", "substrate": {"formula": "V3Ge", "space_group": "Pm-3n", "lattice_lengths_A": [4.73, 4.73, 4.73], "face": "(110)", "cells_in_the_ending": 1, "outer_planes_before_relaxing": "V₂, V₂ at 0.8 Å, V₂ at 1.7 Å, Ge₂ at 2.5 Å", "on_the_relaxed_bare_face": "each element's outermost atom lies at a depth of 0.0 Å for V and 2.4 Å for Ge", "bare_work_function_eV": 3.84}, "film": {"formula": "BaPd", "space_group": "Cmcm", "lattice_lengths_A": [4.395, 11.812, 4.611], "face": "(010)", "cells_in_the_ending": 1, "outer_planes_before_relaxing": "Ba, Pd at 0.8 Å, Pd at 2.5 Å", "on_the_relaxed_bare_face": "each element's outermost atom lies at a depth of 0.0 Å for Ba and 1.0 Å for Pd", "note": "The lattice lengths are the unstrained crystal's, and the bare levels the strained film's.", "bare_work_function_eV": 2.17}, "fit": "3 cells of BaPd(010) on 2 of V₃Ge(110), with [001] along [001], in 63.3 Å² and 88 atoms; the film is strained by +2.6% and +1.5% in the plane and −2.7% along its normal", "values": {"work_of_separation_J_per_m2": 1.86, "shortest_distance_across_A": 2.5, "contact_potential_eV": -1.67}, "standard_errors": {}, "definitions": {"work_of_separation_J_per_m2": "The energy to part the interface into two relaxed slabs, with the film still strained.", "shortest_distance_across_A": "The shortest distance between an atom of the substrate and one of the film.", "contact_potential_eV": "The film's work function less the substrate's, on the bare faces that join."}, "search": ["the learned potential PET-MAD, with D3's dispersion, relaxed 30 placings of 3 pairs of endings, and has a work of separation of 2.09 J/m² for this one", "V₃Ge ends, before relaxing and in one cell of its face, in V₂, V₂ at 0.8 Å, V₂ at 1.7 Å, Ge₂ at 2.5 Å", "BaPd ends, before relaxing and in one cell of its face, in Ba, Pd at 0.8 Å, Pd at 2.5 Å"], "other_endings": ["in the same DFT with V₃Ge ending in Ge, V₂ at 0.8 Å, V₂ at 1.7 Å, V₂ at 2.5 Å (the cut goes through a plane of Ge₂, and leaves it partly filled, with Ge), which ranks 0.30 J/m² behind: contact potential −2.55 eV and work of separation 1.55 J/m², with a bare work function of 4.71 eV for V₃Ge and Pd–Ge nearest across (its joined cell's furthest atom, of Pd, moved 0.55 Å)", "in the same DFT with V₃Ge ending in Ge₂, V₂ at 0.8 Å, V₂ at 1.7 Å, V₂ at 2.5 Å, which ranks 0.69 J/m² behind: contact potential −2.78 eV and work of separation 1.17 J/m², with a bare work function of 4.95 eV for V₃Ge and Pd–Ge nearest across (its joined cell's furthest atom, of Pd, moved 0.44 Å)"], "bonding": "shortest distance across 2.50 Å (Pd–V, the film's atom first); contacts within 1.17 times their covalent radii and 0.7 Å of both atoms' shortest: Pd–V 17.4 per nm² at 2.50–3.04 Å, Ba–V 7.9 per nm² at 2.91–3.56 Å", "structure": {"cell_A": [[4.73, 0.0, 0.0], [0.0, 13.378, 0.0], [0.0, 0.0, 38.4]], "symbols": "Ge Ge V V V V V V Ge Ge V V V V V V Ge Ge V V V V V V Ge Ge V V V V V V Ge Ge V V V V V V Ge Ge V V V V V V Ge Ge V V V V V V Ge Ge V V V V V V Ba Pd Pd Ba Ba Pd Pd Ba Ba Pd Pd Ba Ba Pd Pd Ba Ba Pd Pd Ba Ba Pd Pd Ba", "substrate_atoms": 64, "positions_from_the_learned_potential_A": [[0.0, 13.33, 7.56], [2.36, 3.38, 7.56], [2.37, 5.94, 8.24], [4.73, 4.09, 8.24], [1.18, 1.67, 9.12], [3.55, 1.67, 9.11], [2.37, 4.26, 9.94], [0.0, 5.77, 9.94], [4.73, 3.33, 10.77], [2.36, 0.01, 10.77], [2.37, 2.5, 11.58], [0.0, 0.84, 11.58], [1.18, 5.01, 12.43], [3.55, 5.02, 12.43], [2.36, 0.84, 13.26], [0.0, 2.51, 13.26], [0.0, 0.0, 14.09], [2.36, 3.34, 14.09], [2.37, 5.87, 14.89], [0.0, 4.2, 14.87], [1.18, 1.67, 15.72], [3.53, 1.66, 15.73], [2.37, 4.19, 16.57], [0.01, 5.88, 16.6], [0.01, 3.33, 17.29], [2.33, 0.01, 17.37], [2.35, 2.46, 18.25], [4.67, 0.92, 18.36], [1.26, 4.95, 18.97], [3.6, 5.04, 18.84], [2.04, 0.82, 19.82], [4.5, 2.76, 19.77], [0.0, 6.64, 7.56], [2.36, 10.07, 7.56], [2.37, 12.63, 8.24], [4.73, 10.78, 8.24], [1.18, 8.36, 9.12], [3.55, 8.36, 9.11], [2.37, 10.95, 9.94], [0.0, 12.46, 9.94], [4.73, 10.02, 10.77], [2.36, 6.7, 10.77], [2.37, 9.19, 11.58], [0.0, 7.53, 11.58], [1.18, 11.7, 12.43], [3.55, 11.7, 12.43], [2.36, 7.53, 13.26], [0.0, 9.2, 13.26], [0.0, 6.69, 14.09], [2.36, 10.03, 14.09], [2.36, 12.53, 14.92], [0.0, 10.87, 14.93], [1.2, 8.36, 15.74], [3.57, 8.38, 15.76], [2.39, 10.86, 16.63], [4.7, 12.54, 16.63], [0.05, 10.0, 17.41], [2.36, 6.72, 17.37], [2.46, 9.11, 18.37], [0.02, 7.54, 18.42], [1.13, 11.75, 19.02], [3.51, 11.68, 18.99], [2.17, 7.28, 19.92], [0.66, 9.31, 19.87], [1.61, 3.23, 30.84], [3.97, 1.0, 29.82], [1.61, 1.0, 28.44], [3.97, 3.23, 27.6], [1.65, 1.05, 25.06], [3.92, 3.21, 24.32], [2.11, 3.27, 20.87], [4.19, 5.57, 21.98], [1.61, 7.69, 30.84], [3.97, 5.45, 29.82], [1.61, 5.46, 28.44], [3.97, 7.69, 27.6], [1.64, 5.41, 25.03], [3.89, 7.69, 24.3], [1.56, 7.84, 22.36], [3.75, 10.0, 22.09], [1.61, 12.15, 30.84], [3.97, 9.91, 29.82], [1.61, 9.92, 28.44], [3.97, 12.15, 27.6], [1.52, 9.91, 25.09], [3.86, 12.11, 24.51], [1.78, 12.1, 21.39], [4.23, 0.71, 22.13]], "relaxed_positions_A": [[0.0, 13.33, 7.56], [2.36, 3.38, 7.56], [2.37, 5.94, 8.24], [4.73, 4.09, 8.24], [1.18, 1.67, 9.12], [3.55, 1.67, 9.11], [2.37, 4.26, 9.94], [0.0, 5.77, 9.94], [4.73, 3.33, 10.77], [2.36, 0.01, 10.77], [2.37, 2.5, 11.58], [0.0, 0.84, 11.58], [1.18, 5.01, 12.43], [3.55, 5.02, 12.43], [2.36, 0.84, 13.26], [0.0, 2.51, 13.26], [0.0, 0.0, 14.09], [2.36, 3.34, 14.09], [2.38, 5.86, 14.91], [-0.0, 4.18, 14.89], [1.17, 1.67, 15.73], [3.53, 1.65, 15.72], [2.34, 4.18, 16.6], [0.01, 5.87, 16.61], [-0.02, 3.33, 17.3], [2.35, 0.01, 17.36], [2.34, 2.46, 18.24], [4.69, 0.9, 18.35], [1.22, 4.94, 18.98], [3.58, 5.02, 18.91], [2.07, 0.79, 19.8], [4.51, 2.76, 19.77], [0.0, 6.64, 7.56], [2.36, 10.07, 7.56], [2.37, 12.63, 8.24], [4.73, 10.78, 8.24], [1.18, 8.36, 9.12], [3.55, 8.36, 9.11], [2.37, 10.95, 9.94], [0.0, 12.46, 9.94], [4.73, 10.02, 10.77], [2.36, 6.7, 10.77], [2.37, 9.19, 11.58], [0.0, 7.53, 11.58], [1.18, 11.7, 12.43], [3.55, 11.7, 12.43], [2.36, 7.53, 13.26], [0.0, 9.2, 13.26], [0.0, 6.69, 14.09], [2.36, 10.03, 14.09], [2.36, 12.54, 14.91], [0.0, 10.86, 14.94], [1.19, 8.36, 15.76], [3.56, 8.37, 15.75], [2.39, 10.87, 16.62], [4.71, 12.52, 16.62], [0.04, 10.0, 17.43], [2.36, 6.72, 17.38], [2.45, 9.13, 18.37], [-0.0, 7.54, 18.42], [1.16, 11.75, 19.01], [3.5, 11.71, 19.03], [1.98, 7.26, 19.94], [0.76, 9.36, 19.92], [1.57, 3.25, 31.0], [3.94, 1.02, 29.99], [1.57, 1.02, 28.6], [3.93, 3.25, 27.76], [1.61, 1.05, 25.21], [3.92, 3.24, 24.53], [2.12, 3.29, 20.84], [4.13, 5.59, 22.07], [1.57, 7.71, 31.0], [3.94, 5.47, 29.99], [1.57, 5.48, 28.6], [3.93, 7.71, 27.76], [1.6, 5.44, 25.19], [3.83, 7.72, 24.4], [1.51, 7.85, 22.45], [3.69, 9.97, 22.13], [1.57, 12.17, 31.0], [3.94, 9.93, 29.99], [1.57, 9.94, 28.6], [3.93, 12.17, 27.76], [1.48, 9.96, 25.21], [3.84, 12.14, 24.58], [1.68, 12.09, 21.42], [4.19, 0.75, 22.2]], "largest_force_eV_per_A": 0.075}, "notes_on_the_results": {"warnings": ["The joined cell has rearranged, moving an atom of Pd in BaPd by 2.1 Å, and another search could end elsewhere.", "The crystals have begun to react or mix, and the values include that. These atoms have lost at least half of their shortest bonds to their own crystal, and are bonded to the other: 1 Pd of BaPd (from Pd to V)."]}, "run_times": ["structure search with the learned potential PET-MAD and D3 (88 atoms): 162 s on 16 vCPUs (Intel Xeon).", "r²SCAN+rVV10 relaxation of a slab in our DFT code, 6 runs (64 to 88 atoms): 55 to 379 s each on 16 vCPUs (AMD EPYC).", "r²SCAN+rVV10 single point of a slab in our DFT code, 6 runs (64 to 88 atoms): 112 to 586 s each on 16 vCPUs (AMD EPYC, Intel Xeon).", "r²SCAN+rVV10 relaxation of a slab in our DFT code (24 atoms): 78 s on 16 vCPUs (AMD EPYC).", "r²SCAN+rVV10 single point of a slab in our DFT code (24 atoms): 79 s on 16 vCPUs (AMD EPYC)."]}